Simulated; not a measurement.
{"formula": "CuAuSi2", "space_group": "P2/m", "property": "electric field gradients and quadrupole couplings", "method": {"name": "r²SCAN", "program": "dft", "known_error": "These runs use's own PAW data, which differ from the ground state's."}, "notes": ["The gradients are for atoms at rest. Vzz is the tensor's principal value of largest size. A coupling is the size of eQVzz/h, for the isotope's tabulated quadrupole moment Q (Stone, IAEA, INDC(NDS)-0833, 2021).", "Spin–orbit coupling is left out, which can move the gradients at and beside Au. In our tests it moved some heavy elements' by next to nothing, and Bi's in Bi₂Se₃ by over half."], "caution": "Some of these results are doubtful; see the notes after them.", "structure": {"cell": {"a": 3.913, "b": 4.099, "c": 4.448, "beta": 105.36}, "sites": [["Cu", "1a", 0, 0, 0], ["Au", "1g", 0.5, 0, 0.5], ["Si", "2n", 0.313, 0.5, 0.1676]], "relaxed_in": "r²SCAN", "starting_structure": "a calculated one from the Alexandria database"}, "values": {"sites": {"Cu": {"Vzz_1e21_V_per_m2": 5.87, "asymmetry": 0.44, "isotope": "63Cu", "quadrupole_coupling_size_MHz": 31.2, "highest_NQR_line_MHz": 16.1}, "Au": {"Vzz_1e21_V_per_m2": 46.2, "asymmetry": 0.13, "Vzz_axis": "at 82° to its shortest bond (to Si)", "isotope": "197Au", "quadrupole_coupling_size_MHz": 611, "highest_NQR_line_MHz": 306}, "Si": {"Vzz_1e21_V_per_m2": 2.78, "asymmetry": 0.74}}}, "ground_state": {"method": "r²SCAN", "program": "dft", "energy_above_hull_meV_per_atom": 48, "magnetic_order": "none"}, "notes_on_the_results": {"notes": ["By Löwdin's projections in the DFT code, Au's d orbitals hold 9.59 electrons, and dxy + dx²−y² − (dxz + dyz)/2 − dz² is −0.21, with z along the axis of Vzz. These counts move charge from anions to cations, so they compare only between sites with like neighbours, and to about 0.03 electron. A positive imbalance makes Vzz more positive, but uneven p orbitals, which aren't counted, often outweigh it.", "The gradient at Au is less sure than the known error says. Those of linear gold(I) were 11 to 38% too small, and those of square-planar gold(III) up to 1.9 mm/s off, most of all where the measured one is near zero.", "At Cu and Si, a coarser mesh of k-points may change the gradient by up to a quarter, or by 0.04 × 10²¹ V/m² where it is small."]}, "run_times": {"this_property": ["r²SCAN single point with electric field gradients (4 atoms, 14,960 k-points): 91 s on 16 vCPUs (Intel Xeon).", "r²SCAN single point with electric field gradients on a coarser k-mesh as a check (4 atoms, 5,544 k-points): 37 s on 4 vCPUs (Intel Xeon).", "r²SCAN single point (4 atoms, 2,912 k-points): 13 s on 16 vCPUs (AMD EPYC).", "Together these used 30 vCPU-minutes."]}}